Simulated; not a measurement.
{"formula": "W2O4(PO4)", "space_group": "P2_12_12_1", "property": "magnetic moments under pressure", "method": {"name": "r²SCAN+U (U = 3 eV on W), from cells of slightly less and more volume with the shape and atoms relaxed, at 0 K", "program": "dft", "known_error": "In our tests of r²SCAN on three strongly magnetic metals, the net moment's fall with pressure was within 12% of the measured one in two of them, but three times too small in YFe₂, and in 29 crystals whose d ln m/d ln V was 1 or more, another meta-GGA found no magnetic order in half, and typically differed by a factor of two in the rest."}, "notes": ["The values leave out spin–orbit coupling.", "The remaining notes are on the crystal's structure and ground state.", "The magnetic orders were compared without spin–orbit coupling, which is strong on W, and can change which is lowest.", "r²SCAN+U can choose the wrong magnetic order, or give one to a crystal that really has none.", "A U can give moments to a compound with one d electron that really has none, as it does the metal SrVO₃, and VO₂, whose ions really pair."], "caution": "Some of these results are doubtful; see the notes after them.", "structure": {"cell": {"a": 5.296, "b": 6.606, "c": 17.438}, "sites": [["W", "4a", 0.2423, 0.0884, 0.4556], ["W", "4a", 0.2442, 0.7467, 0.6274], ["P", "4a", 0.2333, 0.4497, 0.312], ["O", "4a", 0.0233, 0.5617, 0.5874], ["O", "4a", 0.0235, 0.0529, 0.1789], ["O", "4a", 0.018, 0.9011, 0.4025], ["O", "4a", 0.0351, 0.7311, 0.0047], ["O", "4a", 0.052, 0.408, 0.8341], ["O", "4a", 0.2332, 0.6093, 0.7281], ["O", "4a", 0.2424, 0.2589, 0.3615], ["O", "4a", 0.2458, 0.9088, 0.5412]], "relaxed_in": "r²SCAN+U (U = 3 eV on W)", "starting_structure": "a measured one from the Crystallography Open Database"}, "values": {"log_moment_slope_with_log_volume": null, "hydrostatic_bulk_modulus_GPa": null}, "ground_state": {"method": "r²SCAN+U", "program": "dft", "energy_above_hull_meV_per_atom": 0, "magnetic_order": "ferromagnetic", "kind_of_order_is_decided_in_this_method": false}, "notes_on_the_results": {"notes": ["Under pressure the structure rearranges, with atoms moving by up to 0.27 Å, so the numbers that follow may be far off, and don't count as results. With 2% less and more volume (steps of 0.02 in ln V), and the shape and atoms relaxed, in the same magnetic order, the pressure changes by +1.45 and −1.46 GPa, which is a bulk modulus of 72.7 GPa. Each 1% of volume changes a by 0.44%, b by 0.33% and c by 0.23%. The integral of the spin density's size, which is 0.15 μB per atom, changes by −0.49% when squeezed and by +0.60% when stretched, so d ln m/d ln V is 0.27. The net moment doesn't change.", "Its elastic constants didn't settle whether the structure is mechanically stable, and these results are for it with its symmetry kept.", "The remaining notes are on the crystal's structure and ground state.", "The magnetic order is undecided, since the lowest states are too close to rank with confidence.", "The ground state's Fermi level lies about 1.1 eV above a gap of about 1.4 eV, with 4 electrons between them for every 44 atoms.", "The crystal comes out as a metal with its U, which suits insulators: a U favours moments, and an order of charges or orbitals that would open a gap can be missed."]}, "run_times": {"this_property": ["r²SCAN+U relaxation in a fixed cell, 6 runs (44 atoms, 140 k-points, spin-polarised): from 7.3 min (6 steps) to 10 min (8 steps) on 16 vCPUs (AMD EPYC), summing to 52 min."]}}